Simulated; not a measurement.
{"formula": "Sc4GaS3", "space_group": "I4/mmm", "property": "relaxed structure and formation energy", "method": {"name": "r²SCAN", "program": "dft", "known_error": "On compounds other than oxides and halides in our tests, it missed measured formation enthalpies by 0.06 eV per atom and volumes by 1.6% on average. Its competing phases and elements may have used any of our builds. Put on one zero, their energies agreed within 0.13 meV per atom in nine of ten, but about one magnetic run in fifty ended in another state."}, "notes": ["A learned potential took the relaxation's first steps, and DFT finished it. No distortion of lower symmetry was looked for, except any that an order of spins or orbitals brings, so the crystal may be unstable against one.", "The hull is built from a list of measured and predicted phases of these elements, in the same method. Most of those were relaxed by a learned potential and then loosely by DFT, which in a few left the potential's cell as it was.", "In our tests the cohesive energies of 22 transition metals missed by 0.4 eV per atom on average, and a compound carries its elements' errors in proportion.", "The states at the Fermi level are averaged over about 0.1 eV.", "A label such as Sc1 counts that element's sites, in the structure's order.", "The formation energy is relative to hcp Sc (ferromagnetic in r²SCAN, unlike the real metal; the moments lower that metal by about 40 meV per Sc atom), α-Ga and orthorhombic S₈.", "Our list of phases has no other structure of this formula, so none was compared."], "values": {"formation_energy_eV_per_atom": -1.751, "energy_above_hull_meV_per_atom": 23, "cohesive_energy_eV_per_atom": 5.23, "band_gap_eV": 0.0, "states_at_fermi_level_per_eV_per_atom": 0.25, "unenhanced_sommerfeld_coefficient_mJ_per_K2_per_mol_of_atoms": 0.58, "density_g_per_cm3": 3.87, "volume_Å3_per_atom": 18.54, "magnetic_order": "none", "dimensions_of_bonding": 3, "is_polar": false, "nearest_neighbours_Å": {"Sc–S": 2.64, "Sc–Ga": 2.65}, "neighbours": {"Sc1": "2 Ga at 2.65 Å and 4 S at 2.65 Å", "Sc2": "5 S (1 at 2.64 and 4 at 2.65 Å) and 1 Ga at 2.65 Å", "Ga": "6 Sc at 2.65 Å [octahedron]", "S1": "6 Sc (2 at 2.64 and 4 at 2.65 Å)", "S2": "6 Sc at 2.65 Å"}, "shortest_distances_of_other_pairs_Å": {"Sc–Sc": 3.74}, "lowest_mixture_of_other_formulas": [{"formula": "ScS", "space_group": "P6_3/mmc", "share_of_atoms": 0.5, "formation_energy_eV_per_atom": -2.123, "structure_is_by_analogy": true}, {"formula": "Sc2GaS", "space_group": "Cmcm", "share_of_atoms": 0.5, "formation_energy_eV_per_atom": -1.424, "structure_is_from": "Alexandria"}], "energy_above_that_mixture_meV_per_atom": 23}, "structure": {"cell": {"a": 5.292, "c": 10.594}, "sites": [["Sc", "4c", 0, 0.5, 0], ["Sc", "4e", 0, 0, 0.2504], ["Ga", "2a", 0, 0, 0], ["S", "2b", 0, 0, 0.5], ["S", "4d", 0, 0.5, 0.25]], "relaxed_in": "r²SCAN", "before_relaxation": {"source": "a calculated one from the Alexandria database", "space_group": "I4/mmm", "cell": {"a": 5.307, "c": 10.575}, "sites": [["Sc", "4c", 0, 0.5, 0], ["Sc", "4e", 0, 0, 0.2527], ["Ga", "2a", 0, 0, 0], ["S", "2b", 0, 0, 0.5], ["S", "4d", 0, 0.5, 0.25]]}}, "notes_on_the_results": {"notes": ["Through its 4 S, Sc1 shares edges with 4 Sc, and corners with 12 Sc (Sc–S–Sc 90 to 180°). Through its 5 S, Sc2 shares edges with 8 Sc, and corners with 9 Sc (Sc–S–Sc 90 to 180°). That count leaves out Ga.", "The relaxed crystal is itself among the listed phases, one from Alexandria.", "No lower state came from starting with parallel spins."]}, "run_times": {"relaxation_and_ground_state": ["The learned potential PET-MAD, first guess at the structure, which DFT may not use (8 atoms): 9 s on 4 vCPUs (Intel Xeon).", "r²SCAN single point, 5 runs (8 atoms): from 4 s (245 k-points, light settings) to 23 s (600 k-points) on 4 vCPUs, summing to 56 s.", "r²SCAN relaxation, 2 runs (8 atoms): 6 s (245 k-points, 5 steps) and 29 s (600 k-points, 4 steps) on 4 vCPUs (Intel Xeon).", "r²SCAN single point with band energies (8 atoms, 288 k-points, bands at 153 k-points): 21 s on 4 vCPUs (Intel Xeon Platinum 8124M).", "Together these used 8.1 vCPU-minutes."]}}